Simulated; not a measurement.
{"formula": "Sr3CaFe4O12", "space_group": "Amm2", "property": "surface energy and work function", "of": {"face": "(1 0 0)", "terminations": ["SrCaO2, with O at 1.78 Å beneath it as cut", "O, with Fe2O3 at 0.11 Å beneath it as cut"]}, "method": {"name": "r²SCAN on a slab", "program": "dft", "known_error": "In our r²SCAN tests on four faces of Fe and Ni, work functions were 0.25 to 1.0 eV too low, and Fe's mean surface energy matched measurement; other magnets' are untested."}, "notes": ["The slab was started in the crystal's magnetic order, and no other was tried at the face.", "The surface stress is rough: in our test on one face of a metal, it went from 0.8 to 1.9 N/m with the mesh and the thickness.", "The moments are sizes, for each element's outermost atoms, however deep those lie. Each is within a sphere whose radius is about 0.4 of its atom's shortest bond, so a change in that bond at the face changes the value by that alone.", "The cut breaks 13.8 Ca–O (2.60 to 2.72 Å), 13.8 Sr–O (2.63 to 2.75 Å) and 6.9 Fe–O (1.89 Å) bonds per nm², for the two new faces together.", "The slab's two sides differ, so its energy and stress are their means, and any pair of numbers is in the order of the terminations.", "The slab's atoms weren't shaken in DFT, so any distortion that orders the orbitals at the face may have been missed. In our tests with a U on six faces whose ions have a choice of orbitals, shaking lowered two surface energies, by 12 and 23%.", "The slab is bare and stoichiometric. A learned potential (PET-OMat) chose its cut and starting positions, from which r²SCAN relaxed it, with its middle held. A reconstruction may have been missed, and no other thickness was tried.", "The remaining notes are on the crystal's structure and ground state.", "Without a U, r²SCAN can turn an insulating oxide or halide with moments into a metal.", "r²SCAN can give a metal moments that are too large, or that the real one lacks, and can choose the wrong order."], "caution": "Some of these results are doubtful; see the notes after them.", "structure": {"cell": {"a": 7.609, "b": 7.61, "c": 7.623}, "sites": [["Sr", "2a", 0, 0, 0], ["Sr", "2a", 0, 0, 0.4993], ["Sr", "2b", 0.5, 0, 0.5003], ["Ca", "2b", 0.5, 0, 0.0025], ["Fe", "8f", 0.2518, 0.2499, 0.2501], ["O", "4c", 0.2415, 0, 0.2487], ["O", "4c", 0.2655, 0, 0.7544], ["O", "4d", 0, 0.2395, 0.7496], ["O", "4e", 0.5, 0.2362, 0.2467], ["O", "8f", 0.2533, 0.2491, 0.9999]], "relaxed_in": "r²SCAN", "starting_structure": "a calculated one from the Materials Project", "slab": {"atoms": 40, "thickness_A": 15.2, "surface_cell": {"a": 5.39, "b": 5.39, "gamma": 90.1}}}, "values": {"mean_surface_energy_J_per_m2": 1.14, "work_function_eV": [3.15, 5.98], "mean_tensile_surface_stress_averaged_over_directions_N_per_m": 2.5, "outer_atoms_move_out_from_slab_middle_A": [{"O": 0.03, "Sr": -0.11, "Ca": -0.37}, {"O": -0.04}], "moment_within_spheres_of_topmost_atoms_μB": [{"Fe": 3.09}, {"Fe": 3.3}], "their_moment_within_spheres_in_the_crystal_μB": [{"Fe": 3.11}, {"Fe": 3.11}]}, "ground_state": {"method": "r²SCAN", "program": "dft", "energy_above_hull_meV_per_atom": 10, "magnetic_order": "ferromagnetic"}, "notes_on_the_results": {"notes": ["In r²SCAN+U (U = 2.5 eV on Fe) the crystal is a metal. Here it's relaxed and cut without the U, which our slabs keep only for closed shells, or for magnets with a clear gap. The slab's d or f electrons may still have settled in other orbitals than the crystal's, which isn't checked directly.", "Another cut of this face gives 1.17 J/m², as the mean of its two sides.", "The remaining notes are on the crystal's structure and ground state.", "The crystal's relaxation began in space group Pm with 20 atoms in the primitive cell, and ended within 0.03 Å of the higher symmetry of space group Amm2."]}, "run_times": {"this_property": ["The learned potential PET-OMat, first guess at the structure, which DFT may not use (20 atoms): 10 s on 4 vCPUs (AMD EPYC).", "The learned potential PET-OMat, screening and relaxations of candidate slabs, 4 runs: from 50 s (at most 96 atoms, 1 face) to 2.4 min (at most 96 atoms, 10 faces) on 16 vCPUs (Intel Xeon), summing to 5.7 min.", "r²SCAN relaxation in a fixed cell, 5 runs (spin-polarised, cell with vacuum, 6 steps): from 3.6 min (40 atoms, 35 k-points) to 8.3 min (80 atoms, 20 k-points) on 16 vCPUs (Intel Xeon), summing to 29 min.", "r²SCAN single point, 8 runs (spin-polarised): from 2.6 min (20 atoms, 1,089 k-points) to 15 min (80 atoms, 48 k-points, cell with vacuum) on 16 vCPUs (Intel Xeon), summing to 53 min.", "Together these used 24 vCPU-hours.", "These runs were for 5 cuts of its faces together."]}}